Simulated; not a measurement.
{"formula": "Ag2GaAlTe4", "space_group": "I-4", "property": "band gap", "method": {"name": "HSE06, without phonons or spin–orbit coupling, but for the values that name the coupling", "program": "dft", "known_error": "In our tests on 80 compounds of Cu or Ag, HSE06 missed the measured gap by 0.35 eV on average, and was usually too narrow."}, "notes": ["The change that spin–orbit coupling makes to the gap is from HSE06 made self-consistent with it."], "values": {"band_gap_eV": 1.64, "gap_type": "direct", "valence_top_at": "Γ", "conduction_bottom_at": "Γ", "least_direct_gap_eV": 1.64, "band_gap_with_spin_orbit_eV": 1.43, "least_direct_gap_with_spin_orbit_eV": 1.43}, "structure": {"cell": {"a": 6.338, "c": 12.03}, "sites": [["Ag", "2a", 0, 0, 0], ["Ag", "2c", 0, 0.5, 0.25], ["Ga", "2b", 0, 0, 0.5], ["Al", "2d", 0, 0.5, 0.75], ["Te", "8g", 0.2304, 0.25, 0.6254]], "relaxed_in": "r²SCAN+rVV10", "starting_structure": "a calculated one from the Open Quantum Materials Database"}, "ground_state": {"method": "r²SCAN+rVV10", "program": "dft", "energy_above_hull_meV_per_atom": 1, "band_gap_eV": 1.19, "band_gap_with_spin_orbit_eV": 1.02, "magnetic_order": "none"}, "run_times": {"this_property": ["HSE06 single point with band energies, 2 runs (8 atoms): 14 s (16 k-points, bands at 1 k-point) and 73 s (75 k-points, bands at 4 k-points) on 16 vCPUs (AMD EPYC).", "HSE06+SOC single point with band energies (8 atoms, 16 k-points, bands at 1 k-point): 82 s on 16 vCPUs (AMD EPYC).", "Together these used 45 vCPU-minutes."]}}